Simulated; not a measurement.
{"formula": "Cs2KGaP2", "space_group": "Ibam", "property": "electric field gradients and quadrupole couplings", "method": {"name": "r²SCAN+rVV10", "program": "dft", "known_error": "In our tests on 74 crystals, 83 quadrupole couplings of various elements lay typically 10% from the measured ones, and within 25% four times in five, though small ones can be far off."}, "notes": ["The gradients are for atoms at rest. Vzz is the tensor's principal value of largest size. A coupling is the size of eQVzz/h, for the isotope's tabulated quadrupole moment Q (Stone, IAEA, INDC(NDS)-0833, 2021).", "The remaining notes are on the crystal's structure and ground state.", "The gap in r²SCAN+rVV10 is typically 20 to 30% too narrow, by our tests."], "structure": {"cell": {"a": 7.425, "b": 15.434, "c": 6.613}, "sites": [["Cs", "8j", 0.2425, 0.3249, 0], ["K", "4a", 0, 0, 0.25], ["Ga", "4b", 0.5, 0, 0.25], ["P", "8j", 0.1762, 0.5824, 0]], "relaxed_in": "r²SCAN+rVV10", "starting_structure": "a calculated one from the Alexandria database"}, "values": {"sites": {"Cs": {"Vzz_1e21_V_per_m2": -10.3, "asymmetry": 0.76, "isotope": "133Cs", "quadrupole_coupling_size_MHz": 0.851, "highest_NQR_line_MHz": 0.171}, "K": {"Vzz_1e21_V_per_m2": -4.21, "asymmetry": 0.5, "isotope": "39K", "quadrupole_coupling_size_MHz": 6.14, "highest_NQR_line_MHz": 3.2}, "Ga": {"Vzz_1e21_V_per_m2": -1.15, "asymmetry": 0.68, "Vzz_axis": "along c", "isotope": "69Ga", "quadrupole_coupling_size_MHz": 4.74, "highest_NQR_line_MHz": 2.54}, "P": {"Vzz_1e21_V_per_m2": -6.34, "asymmetry": 0.31}}}, "ground_state": {"method": "r²SCAN+rVV10", "program": "dft", "energy_above_hull_meV_per_atom": 5, "magnetic_order": "none"}, "notes_on_the_results": {"notes": ["By Löwdin's projections, Ga's p orbital along the axis of Vzz holds 0.60 electrons, and the two across it 0.64 each on average. These counts move charge from anions to cations, so they compare only between sites with like neighbours, and to about 0.03 electron. In our tests an imbalance of under 0.2 electron followed the gradient poorly."]}, "run_times": {"this_property": ["r²SCAN+rVV10 single point with electric field gradients (12 atoms, 120 k-points): 49 s on 4 vCPUs (Intel Xeon).", "r²SCAN+rVV10 single point (12 atoms, 120 k-points): 40 s on 4 vCPUs (Intel Xeon).", "Together these used 5.9 vCPU-minutes."]}}